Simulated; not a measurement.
{"formula": "Mo2BC", "space_group": "Cmcm", "property": "the elastic constants, and the bulk, shear and Young's moduli", "method": {"name": "small strains, starting from the crystal as relaxed in PBE", "program": "our DFT code", "run_in": "PBE", "as_run": ["Our DFT code strained the relaxed crystal, in PBE."], "in_general": "The cell is strained slightly along each independent direction, its atoms are relaxed, and the elastic constants are read from the stresses, in the ground state's own method and magnetic order. The moduli are Hill's means for a dense polycrystal at 0 K. They say how a perfect crystal gives at first, and nothing of when it yields or breaks. Our DFT code, VASP or ABINIT gives the forces and stresses, and our own scripts fit the constants to them. Outside our DFT code they also relax the atoms, and they correct VASP's stress for its cutoff."}, "notes": ["Our DFT code strained the relaxed crystal, in PBE."], "values": {"bulk_modulus_in_GPa": 318, "shear_modulus_in_GPa": 187, "Young's_modulus_in_GPa": 469}, "structure": {"cell": {"a": 3.105, "b": 17.49, "c": 3.069}, "sites": [["Mo", "4c", 0, 0.072, 0.25], ["Mo", "4c", 0, 0.3145, 0.25], ["B", "4c", 0, 0.472, 0.25], ["C", "4c", 0, 0.1912, 0.25]], "relaxed_in": "PBE", "starting_structure": "a calculated one from the Materials Project"}, "notes_on_the_results": {"notes": ["Elastic constants in GPa (atoms relaxed under strains of about 2%, x along a and y in the plane of a and b): C₁₁ = 526, C₁₂ = 205, C₁₃ = 215, C₂₂ = 549, C₂₃ = 192, C₃₃ = 561, C₄₄ = 173, C₅₅ = 256, C₆₆ = 178.", "A polycrystal, by Hill's mean: bulk modulus 318 GPa, shear modulus 187 GPa, Young's modulus 469 GPa, Poisson's ratio 0.25."]}, "run_times": {"this_calculation": ["Our DFT code, PBE relaxation in a fixed cell for the elastic constants, 6 runs (8 atoms, 22×22×22 k-mesh): from 84 s to 2.3 min (both of those: 5 steps) on 16 vCPUs (AMD EPYC), summing to 10 min."]}}